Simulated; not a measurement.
{"formula": "YTiO3", "space_group": "Pnma", "property": "relaxed structure and ground state", "method": {"name": "optB86b-vdW", "program": "VASP 6.6.1", "in_general": "The crystal is relaxed with density functional theory in VASP, a plane-wave PAW code, using optB86b-vdW, a nonlocal van der Waals functional, with spin. DFT starts from a learned potential's guess (PET-MAD or PET-OMat) where that lies near the starting structure, and from the starting structure too where the guess goes far. A few collinear magnetic orders are tried wherever a moment survives, and the relaxation keeps the starting symmetry unless such an order lowers it. All this is at 0 K, for perfectly ordered crystals, without zero-point energy, spin–orbit coupling or a Hubbard U. VASP gives the energies, forces and stresses, and our own optimiser moves the atoms and the cell, with the stress corrected for the finite cutoff.", "caveats": ["The ground state's runs didn't search the filling of the open d or f shell, so a state of lower energy, perhaps with a gap, may have been missed."]}, "structure": {"cell": {"a": 5.673, "b": 7.603, "c": 5.294}, "sites": [["Y", "4c", 0.0723, 0.25, 0.48], ["Ti", "4a", 0, 0, 0], ["O", "4c", 0.455, 0.25, 0.62], ["O", "8d", 0.1969, 0.5569, 0.6887]], "relaxed_in": "optB86b-vdW", "starting_structure": "a measured one from the Crystallography Open Database", "before_relaxation": {"space_group": "Pnma", "cell": {"a": 5.689, "b": 7.609, "c": 5.335}, "sites": [["Y", "4c", 0.0734, 0.25, 0.4789], ["Ti", "4a", 0, 0, 0], ["O", "4c", 0.4575, 0.25, 0.6209], ["O", "8d", 0.1906, 0.5582, 0.6903]]}}, "values": {"volume_Å3_per_atom": 11.42, "density_g_per_cm3": 5.38, "formation_energy_eV_per_atom": -3.441, "band_gap_eV": 0.0, "magnetic_order": "ferromagnetic", "net_spin_moment_μB_per_formula_unit": 1.0, "largest_atomic_spin_moment_μB": 0.62}, "measured": ["Measured at 293 K: a = 5.689 Å, b = 7.609 Å and c = 5.335 Å (Hester et al., Acta Crystallographica B, 1997; COD 2101923). The relaxed volume is 1.1% smaller. In the measured cell, the relaxed fractional coordinates put every atom within 0.04 Å of its measured place."], "notes_on_the_results": {"notes": ["Relaxed YTiO₃: space group Pnma, 20 atoms in the primitive cell, 11.42 Å³ per atom, 5.38 g/cm³", "Neighbours: Y has 8 O at 2.22 to 2.68 Å [1 more O at 3.24 Å]. Ti has 6 O (2 at 2.02 and 4 at 2.04 Å) [TiO₆ octahedron, angles 87 to 93°]. O1 has 2 Ti at 2.02 Å and 2 Y at 2.22 and 2.29 Å. O2 has 2 Ti at 2.04 Å (145° apart) and 3 Y (1 at 2.30, 1 at 2.50 and 1 at 2.68 Å). The shortest Y–Ti distance is 3.08 Å, Y–Y 3.74 Å and Ti–Ti 3.80 Å.", "Formation energy: −3.441 eV per atom, from hcp Y (space group P6_3/mmc), ω-Ti (space group P6/mmm; optB86b-vdW puts this form 11 meV per atom lower than hcp Ti) and O₂ molecules.", "Magnetism: ferromagnetic, with a net moment of 1.00 μB per formula unit (μ₀M = 0.204 T). The pairs that O bridges at over 140° are Ti–O–Ti at 3.80 Å (140°) and 3.88 Å (145°). The moments within atomic spheres, whose radii are about 0.4 of each atom's shortest bond and so grow with it, are Ti 0.62 μB.", "This is the lowest state found from 18 collinear starts. On the structure relaxed from parallel spins, rougher runs with fewer k-points give the states these energies in meV per Ti, by the share of Ti–Ti pairs that are opposed: parallel, 0; half at 3.81 Å, none at 3.88 Å and none at 5.30 Å, +5.9; all at 3.81 Å, none at 3.88 Å and none at 5.30 Å, +16.4; none at 3.81 Å, half at 3.88 Å and none at 5.30 Å, +29; all at 3.81 Å, all at 3.88 Å and none at 5.30 Å (0.2 μB on Ti), +68. With each relaxed and with the full k-points, the best other state of short period lies 13.9 meV per Ti higher. An order that turns over less often, as with two layers up and two down, or unevenly, as with one spin in four, lies closer to parallel spins, at +5.9 meV per Ti in the rougher runs, but isn't counted as the best other state. The list leaves out further states, from +32 up.", "Band gap (optB86b-vdW): none, as the valence and conduction bands overlap, by at least 0.35 eV. The density of states at the Fermi level, averaged over about 0.1 eV, is 0.29 per eV per atom. Its spin polarisation is 98%, in favour of the majority spin. It is a half-metal: the minority spin has a gap of 3.89 eV, with the Fermi level 3.83 eV above the gap's lower edge."]}, "run_times": {"this_calculation": ["VASP, optB86b-vdW single point, 26 runs: from 74 s (20 atoms, 72 k-points, light settings) to 8.0 h (80 atoms, 16 k-points, spin-polarised, light settings) on 32 vCPUs, summing to 25 h.", "The learned potential PET-OMat, finite-difference Hessian to precondition DFT's relaxation, 9 runs: from 10 s (20 atoms) to 24 s (80 atoms) on 4 vCPUs, summing to 2.1 min.", "VASP, optB86b-vdW relaxation, 6 runs (spin-polarised): from 40 min (20 atoms, 96 k-points, 7 steps) to 8.1 h (40 atoms, 50 k-points, 14 steps) on 32 vCPUs, summing to 16 h.", "VASP, optB86b-vdW relaxation, unfinished, 3 runs (spin-polarised): from 5.0 h (80 atoms, 24 k-points) to 10 h (40 atoms, 128 k-points) on 32 vCPUs, summing to 25 h.", "VASP, optB86b-vdW single point, unfinished (80 atoms, 64 k-points, spin-polarised): 10 h on 32 vCPUs (Intel Xeon).", "VASP, optB86b-vdW single point with band energies (20 atoms, 256 k-points, bands at 460 k-points, spin-polarised): 37 min on 32 vCPUs (AMD EPYC).", "Together these used 2442 vCPU-hours."]}}